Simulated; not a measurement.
{"formula": "MgMn6O12", "space_group": "Cc", "property": "band gap and magnetic moments under pressure", "method": {"name": "r²SCAN+U (U = 1.7 eV on Mn), from cells of slightly less and more volume with the shape and atoms relaxed, at 0 K", "program": "dft", "known_error": "In our tests of r²SCAN on nine mostly stiff crystals without moments, the gap's dE/d ln V was on average 1.0 eV from the measured one and its dE/dP 7 meV per GPa, though a soft crystal's error per GPa can be many times that, and those tests say nothing of a magnet's slopes."}, "notes": ["The remaining notes are on the crystal's structure and ground state.", "In our tests on oxides, the gap in r²SCAN with a U missed measured ones by 0.5 eV on average, and was about as often too wide as too narrow.", "r²SCAN+U can choose the wrong magnetic order, or give one to a crystal that really has none."], "values": {"gap_slope_with_pressure_meV_per_GPa": -48.7, "gap_slope_with_log_volume_eV": 5.38, "least_direct_gap_slope_with_log_volume_eV": null, "log_moment_slope_with_log_volume": 0.26, "hydrostatic_bulk_modulus_GPa": 110}, "structure": {"cell": {"a": 9.745, "b": 5.67, "c": 14.284, "beta": 94.14}, "sites": [["Mg", "4a", 0.0007, 0.126, -0.0002], ["Mn", "4a", 0.0156, 0.1245, 0.3042], ["Mn", "4a", 0.0213, 0.3743, 0.8013], ["Mn", "4a", 0.2333, 0.3751, 0.4717], ["Mn", "4a", 0.2669, 0.1246, 0.9741], ["Mn", "4a", 0.2697, 0.1236, 0.6544], ["Mn", "4a", 0.2697, 0.373, 0.1544], ["O", "4a", 0.1045, 0.3735, 0.3725], ["O", "4a", 0.1063, 0.1251, 0.8785], ["O", "4a", 0.1544, 0.1114, 0.5348], ["O", "4a", 0.1542, 0.3607, 0.0352], ["O", "4a", 0.1753, 0.1246, 0.204], ["O", "4a", 0.1766, 0.3752, 0.7032], ["O", "4a", 0.3521, 0.1418, 0.4292], ["O", "4a", 0.3545, 0.3751, 0.5874], ["O", "4a", 0.3531, 0.3909, 0.9297], ["O", "4a", 0.3641, 0.1245, 0.091], ["O", "4a", 0.4127, 0.1241, 0.7478], ["O", "4a", 0.4149, 0.3738, 0.2466]], "relaxed_in": "r²SCAN+U (U = 1.7 eV on Mn)", "starting_structure": "a calculated one from the Materials Project"}, "ground_state": {"method": "r²SCAN+U", "program": "dft", "energy_above_hull_meV_per_atom": 25, "band_gap_eV": 1.64, "magnetic_order": "antiferromagnetic"}, "notes_on_the_results": {"notes": ["With 2% less and more volume (steps of 0.02 in ln V), and the shape and atoms relaxed, in the same magnetic order, the pressure changes by +2.41 and −2.01 GPa, which is a bulk modulus of 110 GPa. Each 1% of volume changes a by 0.49%, b by 0.11% and c by 0.44%, and the angles too.", "The r²SCAN+U gap changes by −119 meV when squeezed and by +96 meV when stretched, so dE/d ln V is 5.38 eV and dE/dP is −48.7 meV per GPa.", "The least direct gap is given no slope, since the cell folds the bands of a smaller one.", "The integral of the spin density's size, which is 1.10 μB per atom, changes by −0.52% when squeezed and by +0.51% when stretched, so d ln m/d ln V is 0.26."]}, "run_times": {"this_property": ["r²SCAN+U relaxation in a fixed cell, 7 runs (38 atoms, 96 k-points, spin-polarised): from 2.3 min (4 steps) to 11 min (6 steps) on 16 vCPUs, summing to 43 min.", "r²SCAN+U single point with band energies, 3 runs (38 atoms, 96 k-points, spin-polarised): from 76 s (bands at 64 k-points) to 95 s (bands at 56 k-points) on 16 vCPUs, summing to 4.3 min.", "Together these used 13 vCPU-hours."]}}